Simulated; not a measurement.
{"fragment": "F", "formula": "F", "covered_by": "F*, 24 in the cell, or 17.2 a nm²", "face": "Al₃Ta(110)", "about": "Part of a network of reactions for the thermal atomic layer deposition of Al3Ta on itself. The slab was cut from the crystal at rev-vdW-DF2's lattice (a = 3.846, c = 8.550 Å), and is 8.1 Å thick, with its lowest 57% of atoms held and Al outermost. In rev-vdW-DF2 it had the lowest surface energy of 23 endings of 9 low-index faces that aren't polar, each in its smallest cell, at chemical potentials midway between those of the film's equilibria with its two neighbouring solids. In rev-vdW-DF2's tests of this slab with Cl, CO and an adatom, a finer k-mesh than the energies' moved an energy of adsorption by up to 0.01 eV (0.7%), a wider cell (where the site was the same) by 0.01 eV (0.6%), and more held layers by 0.04 eV (2.3%), where the percentages are of those energies' mean size.", "method": "Plane-wave PAW DFT in our DFT code. rev-vdW-DF2 made the structures and vibrations, from starts that learned potentials proposed, and r²SCAN+rVV10, optB88-vdW and RPBE are single points on those structures. optB88-vdW is close kin to rev-vdW-DF2, so their agreement shows little. RPBE has no dispersion, so it binds large fragments too weakly, to the slab and to each other. A star marks what is adsorbed. Energies are electronic, with no zero-point energy unless they say so. PET-MAD ran with D3 dispersion. The slab is Al66Ta18, with its lowest 48 atoms held, in a cell of 1.40 nm² by 25 Å, with a dipole correction. Its k-mesh is 2×2 shifted for structures and 3×3 for energies, which are extrapolated from a Gaussian smearing of 0.2 eV. Each energy had a search for lower electronic states. rev-vdW-DF2's also tested for a magnet, and the other methods have spin only where it found one. In a bond or a structure the slab's atoms are marked (s) and the layer's (l), and z is from the slab's highest atom under the layer alone. Atoms count as bonded within 1.22 times the sum of their covalent radii plus 0.1 Å, and hollows of different stacking aren't told apart. Wavenumbers are with the slab held still, so by the reduced mass the stretch of a bond to one of its atoms is too low, by up to about half where that atom is much the lighter. The layer is held still too, so the stretch of a heavy atom's bond to one of its light atoms can be several times too low. The layer's copies are spectators, and whatever the equation names is added to them. Every structure has that same count, which stay whole on the slab but are arranged anew, and its energy is taken against the layer alone, as its own search arranged it, which needn't be the lowest way. What is added can squeeze the spectators into the rest of a small cell, which can cost more than on a wide face at this coverage. Only a metal atom that is added, bare or in a complex, may bond to spectators, and not if one of its ligands is their like. Any other bond to one counts as another species, and so as another step. Whether such a layer would form, or last at a process's temperature, isn't tested here.", "the_layer_alone_in_rev-vdW-DF2": {"copies_by_their_bonds": {"F to 2 Al": 17, "F to 2 Al and 1 Ta": 3, "F to 3 Al": 2, "F to 1 Al and 1 Ta": 2}, "it_rebuilds_the_face": "It moves atoms of the slab by up to about 1.6 Å."}, "known_errors": ["Against 9 binding energies of H, O and small molecules on Ru, Rh and Ir, derived from measurements, the mean absolute error was 0.33 eV (29% of the mean size) in rev-vdW-DF2, 0.49 (43%) in r²SCAN+rVV10, 0.33 (29%) in optB88-vdW and 0.29 (25%) in RPBE. In rev-vdW-DF2, all of them were too strong. RPBE's error is mostly that of NH₃ and two alkanes, which it binds too weakly or not at all. In rev-vdW-DF2, 7 differences between them of over 0.2 eV (0.61 on average) were 25% off, and 100% had the right sign. So rev-vdW-DF2 missed our pass mark (0.2 eV and 25%, with differences under 50% off and 85% right in sign). Trends between faces are barely tested. No measured case had a halogen, a precursor or a large ligand, or was on Mo or a compound.", "That check is of clean faces. Among spectators only two values were checked, water's binding among O on Ru and CO's barrier to burning among O on Rh (with 0.44 of a layer, against the measured 0.5), and the mean absolute error was 0.18 eV (20% of the mean size) in rev-vdW-DF2, 0.33 (37%) in r²SCAN+rVV10, 0.18 (21%) in optB88-vdW and 0.27 (30%) in RPBE. These are too few for a pass.", "A lower arrangement may exist. A fragment that is no step's reactant has seldom had such a start.", "Of 161 random states and tops on covered faces, a search twice as long from another seed found one lower by over 0.1 eV for 29 (18%), by 1.12 eV at most, and only a higher one for 25. It found one for 1 of the 2 that had none.", "In 14 random cases with no spin in the narrower cells, VASP's r²SCAN+rVV10 gave the saddles' heights over their two ends within 0.008 eV of this program's on average (1.0% of their mean size), and 0.04 eV at worst."], "search": "The learned potential PET-MAD relaxed 124 starts, and then 64 changes to the lowest. Some were set aside, as one of the slab's atoms left its site (39 starts). Another learned potential relaxed the lowest again. DFT relaxed 5 of the proposed structures.", "reaction": "F(g) → F*", "its_energy_eV": {"covered": {"rev-vdW-DF2": -4.78, "r²SCAN+rVV10": -4.64, "optB88-vdW": -4.84, "RPBE": -4.06, "range": "0.78 eV, 17% of their mean size (0.20 eV without RPBE)", "signs": "agree"}, "clean": {"rev-vdW-DF2": -5.58, "r²SCAN+rVV10": -5.42, "optB88-vdW": -5.59, "RPBE": -5.12}}, "rise_from_the_clean_face_eV": {"rev-vdW-DF2": 0.81, "r²SCAN+rVV10": 0.79, "optB88-vdW": 0.75, "RPBE": 1.06, "range": "0.31 eV, 36% of their mean size (0.06 eV without RPBE)", "signs": "agree"}, "in_rev-vdW-DF2": {"bonded": "F to 2 Al", "bonded_on_the_clean_face": "F to 2 Al", "bonds_to_the_slab_Å": {"F1–Al(s)": [1.83, 1.88]}, "bader_charge_e": "not given, as its basins were doubtful", "work_function_eV": {"the_layer_alone": 5.11, "with_it": 5.25}, "wavenumbers_cm-1": "290 363 426", "to_the_nearest_spectators_Å": ["F1–F(l) 2.34", "F1–F(l) 2.37", "F1–F(l) 2.48"], "structure_Å": "F1 0.00 0.00 0.98; Al(s) 1.45 0.54 0.00; Al(s) -1.32 -0.94 0.03; F(l) -1.58 0.80 -0.56; F(l) 1.39 -1.23 -0.50; F(l) -0.90 -2.29 1.25"}, "doubts": ["Some of these results are doubtful; see the notes after them."], "notes_on_the_results": {"doubts": ["F*, with the layer, moves an atom of the slab by about 1.9 Å, so it doesn't simply lie on the face as that was cut.", "The layer itself may not last. In rev-vdW-DF2 a structure of it in which one of the slab's atoms left its site lay 0.58 eV lower, and was set aside."]}, "run_times": ["a search for a fragment's layers with the learned potential PET-MAD (114 atoms): 6,255 s on 16 vCPUs (AMD EPYC).", "anneals by molecular dynamics, and relaxations with a learned potential, and not DFT (108 atoms): 144 s on one shared H100.", "relaxations with a learned potential, and not DFT, 2 runs (108 to 109 atoms): 2 s each on one shared H100.", "rev-vdW-DF2 relaxation of a slab in our DFT code, 10 runs (108 to 109 atoms): 73 to 205 s each on 16 vCPUs (AMD EPYC, Intel Xeon).", "rev-vdW-DF2 single point on a slab in our DFT code, with a search for lower electronic states, 6 runs (108 to 109 atoms): 27 to 759 s each on 16 vCPUs (AMD EPYC, Intel Xeon).", "a search for a fragment's poses with the learned potential PET-MAD (85 atoms): 61 s on 16 vCPUs (AMD EPYC).", "a search for a fragment's poses among spectators with the learned potential PET-MAD (109 atoms): 948 s on 16 vCPUs (AMD EPYC).", "r²SCAN+rVV10 single point on a slab in our DFT code, with a search for lower electronic states, 3 runs (108 to 109 atoms): 137 to 259 s each on 16 vCPUs (AMD EPYC, Intel Xeon).", "optB88-vdW single point on a slab in our DFT code, with a search for lower electronic states, 3 runs (108 to 109 atoms): 38 to 79 s each on 16 vCPUs (AMD EPYC, Intel Xeon).", "RPBE single point on a slab in our DFT code, with a search for lower electronic states, 3 runs (108 to 109 atoms): 40 to 47 s each on 16 vCPUs (AMD EPYC).", "rev-vdW-DF2 force constants of an adsorbate by finite differences in our DFT code (109 atoms): 303 s on 16 vCPUs (Intel Xeon)."]}